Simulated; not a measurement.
{"formula": "AgPd2Se4", "space_group": "Fd-3m", "property": "band gap", "method": {"name": "HSE06, without phonons or spin–orbit coupling", "program": "dft", "known_error": "In our tests HSE06 closed several narrow gaps, of up to 0.3 eV, and an optical one of 0.75 eV. A zero can also be false where the real crystal has a lower symmetry."}, "notes": ["The calculation keeps the crystal's symmetry, so it could miss a gap that needs orbitals or charges to order, or atoms to pair."], "values": {"band_gap_eV": 0.0}, "structure": {"origin_choice": 2, "cell": {"a": 10.755}, "sites": [["Ag", "8a", 0.125, 0.125, 0.125], ["Pd", "16d", 0.5, 0.5, 0.5], ["Se", "32e", 0.2646, 0.2646, 0.2646]], "relaxed_in": "r²SCAN", "starting_structure": "a calculated one from the Alexandria database"}, "ground_state": {"method": "r²SCAN", "program": "dft", "energy_above_hull_meV_per_atom": 27, "band_gap_eV": 0.0, "magnetic_order": "none"}, "run_times": {"this_property": ["HSE06 single point with band energies (14 atoms, 4×4×4 k-mesh, bands at 1 k-point): 23 s on 16 vCPUs (AMD EPYC).", "HSE06 single point (14 atoms, 4×4×4 k-mesh): 31 s on 16 vCPUs (Intel Xeon).", "Together these used 14 vCPU-minutes."]}}